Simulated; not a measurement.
{"formula": "La5FeAu2", "space_group": "Pbam", "property": "a calculation that gave no result", "of": {"calculation": "a Mössbauer calculation", "settings": {"element": "Au"}}, "method": {"name": "a Mössbauer calculation, for the crystal as relaxed in r²SCAN", "program": "dft"}, "notes": ["The remaining notes are on the crystal's structure and ground state.", "r²SCAN puts the magnetic metals Cr, Fe and Co too low in energy beside many of their compounds, so one that has been made can seem unstable, most of all where that element is among its competing phases.", "r²SCAN can give a metal moments that are too large, or that the real one lacks, and can choose the wrong order."], "caution": "The crystal's structure or ground state is in some doubt; see the notes after the results.", "structure": {"cell": {"a": 8.217, "b": 11.556, "c": 4.819}, "sites": [["La", "2a", 0, 0, 0], ["La", "4g", 0.1327, 0.3104, 0], ["La", "4h", 0.1843, 0.5795, 0.5], ["Fe", "2c", 0, 0.5, 0], ["Au", "4h", 0.0791, 0.8387, 0.5]], "relaxed_in": "r²SCAN", "starting_structure": "a calculated one from the Alexandria database"}, "ground_state": {"method": "r²SCAN", "program": "dft", "energy_above_hull_meV_per_atom": 81, "magnetic_order": "antiferromagnetic"}, "notes_on_the_results": {"notes": ["The electrons settled in another state when they were calculated again.", "The remaining notes are on the crystal's structure and ground state.", "The crystal's relaxation moved far from the starting structure."]}, "run_times": {"this_calculation": ["r²SCAN single point with electric field gradients, 3 runs (32 atoms, 60 k-points, spin-polarised, 800 eV cutoff): 12 to 14 min each on 16 vCPUs (AMD EPYC), summing to 39 min."]}}